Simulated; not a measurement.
{"formula": "Pt2IrO6", "space_group": "C2/m", "property": "Mössbauer parameters", "of": {"nucleus": "193Ir"}, "method": {"name": "r²SCAN+rVV10", "program": "dft", "known_error": "These runs use the DFT code's usual PAW data, as the ground state did."}, "notes": ["The hyperfine field rests on the calculated magnetic order, leaves out its orbital and dipolar parts, which can be as large, and isn't given as a value. It has hardly been tested at this nucleus, and may be several times off.", "Spin–orbit coupling is left out, which can move the gradients at and beside Pt and Ir. In our tests it moved some heavy elements' by next to nothing, and Bi's in Bi₂Se₃ by over half.", "The gradients are those of the magnetic state, whose order, uneven filling of the orbitals or slight distortion can give a site a gradient or an asymmetry that the structure's symmetry forbids.", "The gradient at Ir depends on how its open d shell is filled, which spin–orbit coupling, left out here, can change. In our tests on four salts of Fe with nearly degenerate d orbitals, the splittings were mostly 1.6 to 3 times too large.", "The remaining notes are on the crystal's structure and ground state.", "Without a U, the gap in r²SCAN+rVV10 of a compound with moments on an open d shell can be several times too narrow.", "The magnetic orders were compared without spin–orbit coupling, which is strong on Ir, and can change which is lowest.", "r²SCAN+rVV10 can choose the wrong magnetic order, or give one to a crystal that really has none."], "values": {"sites": {"Ir": {"isomer_shift_mm_per_s": -0.91, "quadrupole_splitting_mm_per_s": 5.43, "Vzz_1e21_V_per_m2": 35.0, "asymmetry": 0.2, "Vzz_axis": "at 63° to its shortest bond (to O)", "contact_hyperfine_field_T": null}}}, "structure": {"cell": {"a": 12.283, "b": 3.119, "c": 5.494, "beta": 91.63}, "sites": [["Pt", "4i", 0.3332, 0, 0.6662], ["Ir", "2a", 0, 0, 0], ["O", "4i", 0.1602, 0, 0.0993], ["O", "4i", 0.1722, 0, 0.5703], ["O", "4i", 0.492, 0, 0.7689]], "relaxed_in": "r²SCAN+rVV10", "starting_structure": "a calculated one from the Alexandria database"}, "ground_state": {"method": "r²SCAN+rVV10", "program": "dft", "energy_above_hull_meV_per_atom": 161, "magnetic_order": "antiferromagnetic"}, "notes_on_the_results": {"notes": ["The parameters are for atoms at rest. Velocities are for the γ ray of 73 keV. The splitting has the sign of eQVzz, for the ground level's tabulated quadrupole moment Q of +751 mb (Stone, IAEA, INDC(NDS)-0833, 2021).", "At Ir the calculation gives a contact hyperfine field of size 25.9 T.", "By Löwdin's projections in the DFT code, Ir's d orbitals hold 7.02 electrons, and dxy + dx²−y² − (dxz + dyz)/2 − dz² is +0.01, with z along the axis of Vzz. These counts move charge from anions to cations, so they compare only between sites with like neighbours, and to about 0.03 electron. A positive imbalance makes Vzz more positive, but uneven p orbitals, which aren't counted, often outweigh it.", "The isomer shift is against Ir metal, from the density at the nucleus by a straight line that is fitted to the measured shifts of 7 sites. So few sites make the known error itself unsure, and five of them are complex ions, which we calculated in salts of our own choice.", "The remaining notes are on the crystal's structure and ground state.", "We don't give the band gap with spin–orbit coupling, which is in doubt."]}, "run_times": {"this_property": ["r²SCAN+rVV10 single point with electric field gradients (18 atoms, 480 k-points, spin-polarised): 87 s on 16 vCPUs (Intel Xeon).", "r²SCAN+rVV10 single point (18 atoms, 480 k-points, spin-polarised): 93 s on 16 vCPUs (AMD EPYC).", "Together these used 48 vCPU-minutes."]}}